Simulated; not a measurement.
{"material": "I4/mcm Zr₂Si(001) on Fm-3m NbN(100)", "family": "joints between two conductors", "design": {"substrate": "NbN", "film": "Zr2Si", "fit": 1}, "method": "One abrupt interface between two stoichiometric slabs in vacuum, at 0 K, with the film strained to the substrate. Indices are on the axes of each space group's standard setting. Each crystal was relaxed beforehand in r²SCAN+rVV10 in VASP. The learned potential PET-MAD ranked its faces and endings, and with D3 chose the arrangement, and but for magnetic metals and some other magnets set the film's thinning and inner displacements and each slab's far face, which DFT holds as they are. r²SCAN+rVV10 in our DFT code (PAW, 480 eV, dipole correction) relaxed up to 6 Å on each side of the interface, and the same atoms of each slab alone, for up to three pairs of endings. The values are those of the pair with the highest work of separation less the cost of its two cuts, which is the potential's less what the bare slabs gain in DFT.", "check_against_measurements": {"summary": "The works were compared with published values for 30 pairs. The 6 pairs of solid elements, whose values rest on estimated surface energies, were 0.27 J/m² off (root mean square), but the 24 of a metal on a carbide, nitride or boride, mostly measured as liquid drops and then raised by 28% (the median by which the solid metals' calculated surface energies exceed their liquids' measured surface tensions), were 1.3 J/m² too high on average, and their differences hardly beat predicting none (1.15 against 1.26 J/m²). The work functions of 41 faces, nearly all of elements, were 0.31 eV off, and 0.11 eV too low on average. Works between other compounds, and the distance, are unchecked. About a fifth of the library was added after this comparison: most of its magnets, ordered alloys and semimetals, every crystal of over 24 atoms, and those with Pr, Nd or a noble gas.", "properties": {"work of separation": {"bar": "missed, with an error in a change of 1.18 J/m², against a bar of 0.45 and 1.44 for predicting no change", "least_change_taken_as_resolved": "1.45 J/m²"}, "contact potential": {"bar": "missed, with an error in a change of 0.41 eV, against a bar of 0.30 and 0.82 for predicting no change", "least_change_taken_as_resolved": "0.45 eV"}}}, "warnings": ["Nothing tests how far the two crystals would react in time, or whether this interface could be grown. Other faces, endings or oxygen contents can give very different values."], "substrate": {"formula": "NbN", "space_group": "Fm-3m", "lattice_lengths_A": [4.404, 4.404, 4.404], "face": "(100)", "cells_in_the_ending": 1, "outer_planes_before_relaxing": "NbN, NbN at 2.2 Å", "on_the_relaxed_bare_face": "each element's outermost atom lies at a depth of 0.0 Å for N and 0.4 Å for Nb", "bare_work_function_eV": 3.24}, "film": {"formula": "Zr2Si", "space_group": "I4/mcm", "lattice_lengths_A": [6.619, 6.619, 5.284], "face": "(001)", "cells_in_the_ending": 1, "outer_planes_before_relaxing": "Zr₄, Si₂ at 1.3 Å, Zr₄ at 2.6 Å", "on_the_relaxed_bare_face": "each element's outermost atom lies at a depth of 0.0 Å for Zr and 1.2 Å for Si", "note": "The lattice lengths are the unstrained crystal's, and the bare levels the strained film's.", "bare_work_function_eV": 4.12}, "fit": "2 cells of Zr₂Si(001) on 9 of NbN(100), with [1-10] along [011], in 87.3 Å² and 168 atoms; the film is strained by −0.2% and −0.2% in the plane and +0.4% along its normal", "values": {"work_of_separation_J_per_m2": 2.91, "shortest_distance_across_A": 2.24, "contact_potential_eV": 0.88}, "standard_errors": {}, "definitions": {"work_of_separation_J_per_m2": "The energy to part the interface into two relaxed slabs, with the film still strained.", "shortest_distance_across_A": "The shortest distance between an atom of the substrate and one of the film.", "contact_potential_eV": "The film's work function less the substrate's, on the bare faces that join."}, "search": ["the learned potential PET-MAD, with D3's dispersion, relaxed 30 placings of 3 pairs of endings, and has a work of separation of 2.78 J/m² for this one", "NbN ends, before relaxing and in one cell of its face, in NbN, NbN at 2.2 Å", "Zr₂Si ends, before relaxing and in one cell of its face, in Zr₄, Si₂ at 1.3 Å, Zr₄ at 2.6 Å"], "other_endings": ["in the same DFT with Zr₂Si ending in Si, Zr₄ at 1.3 Å, Si₂ at 2.6 Å (the cut goes through a plane of Si₂, and leaves it partly filled, with Si), which ranks 0.58 J/m² behind: contact potential +1.06 eV and work of separation 2.29 J/m², with a bare work function of 4.31 eV for Zr₂Si and Si–N nearest across (its joined cell's furthest atom, of Si, moved 0.74 Å)", "in the same DFT with Zr₂Si ending in Si₂, Zr₄ at 1.3 Å, Si₂ at 2.6 Å, which ranks 0.77 J/m² behind: contact potential +1.57 eV and work of separation 2.14 J/m², with a bare work function of 4.82 eV for Zr₂Si and Si–N nearest across (its joined cell's furthest atom, of N, moved 0.96 Å)"], "bonding": "shortest distance across 2.24 Å (Zr–N, the film's atom first); contacts within 1.17 times their covalent radii and 0.7 Å of both atoms' shortest: Zr–N 9.2 per nm² at 2.24–2.34 Å, Zr–Nb 9.2 per nm² at 2.90–2.95 Å", "structure": {"cell_A": [[9.343, 0.0, 0.0], [0.0, 9.343, 0.0], [0.0, 0.0, 38.4]], "symbols": "Nb N Nb N Nb N Nb N Nb N Nb N Nb N Nb N Nb N Nb N Nb N Nb N Nb N Nb N Nb N Nb N Nb N Nb N Nb N Nb N Nb N Nb N Nb N Nb N Nb N Nb N Nb N Nb N Nb N Nb N Nb N Nb N Nb N Nb N Nb N Nb N Nb N Nb N Nb N Nb N Nb N Nb N Nb N Nb N Nb N Nb N Nb N Nb N Nb N Nb N Nb N Nb N Nb N Nb N Si Si Zr Zr Zr Zr Si Si Zr Zr Zr Zr Si Si Zr Zr Zr Zr Si Si Zr Zr Zr Zr Si Si Zr Zr Zr Zr Si Si Zr Zr Zr Zr Si Si Zr Zr Zr Zr Si Si Zr Zr Zr Zr Si Si Zr Zr Zr Zr Si Si Zr Zr Zr Zr", "substrate_atoms": 108, "positions_from_the_learned_potential_A": [[1.56, 1.56, 6.86], [0.01, 0.0, 6.59], [0.0, 0.0, 8.78], [1.56, 1.56, 8.97], [1.56, 1.56, 11.14], [0.0, -0.0, 11.14], [0.07, 9.05, 13.24], [1.59, 1.3, 13.43], [1.59, 1.35, 15.7], [0.05, 9.1, 15.47], [0.06, 0.04, 17.7], [1.61, 1.39, 17.96], [1.56, 4.67, 6.86], [0.01, 3.12, 6.59], [0.0, 3.12, 8.78], [1.56, 4.67, 8.97], [1.56, 4.67, 11.14], [0.0, 3.11, 11.14], [0.01, 2.85, 13.23], [1.61, 4.39, 13.4], [1.61, 4.47, 15.64], [0.04, 2.89, 15.43], [0.02, 3.05, 17.65], [1.66, 4.48, 17.91], [1.56, 7.79, 6.86], [0.01, 6.23, 6.59], [0.0, 6.23, 8.78], [1.56, 7.79, 8.97], [1.56, 7.79, 11.14], [0.0, 6.23, 11.14], [0.21, 6.13, 13.23], [1.77, 7.68, 13.44], [1.73, 7.66, 15.7], [0.16, 6.12, 15.42], [0.22, 6.12, 17.65], [1.7, 7.57, 17.95], [4.68, 1.56, 6.86], [3.12, 0.0, 6.59], [3.12, 0.0, 8.78], [4.67, 1.56, 8.97], [4.67, 1.56, 11.14], [3.11, -0.0, 11.14], [3.33, 9.23, 13.24], [4.89, 1.46, 13.43], [4.82, 1.45, 15.68], [3.26, 9.26, 15.47], [3.24, 8.91, 17.7], [4.65, 1.25, 17.86], [4.68, 4.67, 6.86], [3.12, 3.12, 6.59], [3.12, 3.12, 8.78], [4.67, 4.67, 8.97], [4.67, 4.67, 11.14], [3.11, 3.11, 11.14], [3.19, 2.81, 13.23], [4.72, 4.41, 13.43], [4.73, 4.42, 15.7], [3.16, 2.89, 15.42], [3.09, 2.84, 17.65], [4.75, 4.43, 17.95], [4.68, 7.79, 6.86], [3.12, 6.23, 6.59], [3.12, 6.23, 8.78], [4.67, 7.79, 8.97], [4.67, 7.79, 11.14], [3.11, 6.23, 11.14], [3.15, 5.97, 13.23], [4.73, 7.51, 13.42], [4.7, 7.59, 15.67], [3.18, 6.0, 15.43], [3.3, 5.91, 17.65], [4.88, 7.47, 17.85], [7.79, 1.56, 6.86], [6.24, 0.0, 6.59], [6.23, 0.0, 8.78], [7.79, 1.56, 8.97], [7.79, 1.56, 11.14], [6.23, -0.0, 11.14], [6.25, 9.09, 13.24], [7.84, 1.27, 13.43], [7.82, 1.34, 15.7], [6.28, 9.12, 15.54], [6.34, 9.15, 17.84], [7.78, 1.5, 17.89], [7.79, 4.67, 6.86], [6.24, 3.12, 6.59], [6.23, 3.12, 8.78], [7.79, 4.67, 8.97], [7.79, 4.67, 11.14], [6.23, 3.11, 11.14], [6.45, 3.01, 13.24], [8.0, 4.57, 13.44], [7.94, 4.59, 15.7], [6.42, 3.01, 15.48], [6.08, 2.86, 17.7], [7.92, 4.52, 17.96], [7.79, 7.79, 6.86], [6.24, 6.23, 6.59], [6.23, 6.23, 8.78], [7.79, 7.79, 8.97], [7.79, 7.79, 11.14], [6.23, 6.23, 11.14], [6.29, 5.93, 13.24], [7.82, 7.53, 13.43], [7.84, 7.56, 15.69], [6.24, 6.01, 15.48], [6.57, 6.06, 17.7], [8.01, 7.7, 17.88], [6.33, 4.49, 31.81], [6.34, 9.16, 31.81], [8.67, 8.37, 30.71], [4.0, 0.6, 30.71], [7.13, 2.15, 30.71], [5.55, 6.82, 30.71], [6.34, 9.16, 29.36], [6.34, 4.49, 29.36], [4.0, 8.29, 28.08], [8.67, 0.69, 28.08], [7.21, 6.82, 28.08], [5.47, 2.15, 28.08], [6.34, 4.49, 26.74], [6.34, 9.16, 26.74], [8.68, 8.3, 25.41], [4.0, 0.67, 25.41], [7.2, 2.15, 25.42], [5.48, 6.82, 25.41], [6.34, 9.16, 24.11], [6.34, 4.49, 24.1], [4.0, 8.34, 22.76], [8.67, 0.63, 22.76], [7.15, 6.83, 22.76], [5.52, 2.15, 22.76], [6.34, 4.49, 21.51], [6.33, 9.16, 21.39], [8.48, 8.03, 20.1], [4.18, 0.94, 20.08], [7.46, 1.98, 20.1], [5.2, 7.02, 20.08], [1.66, 9.16, 31.81], [1.67, 4.49, 31.81], [4.0, 3.7, 30.71], [8.67, 5.28, 30.71], [2.46, 6.82, 30.71], [0.88, 2.15, 30.71], [1.67, 4.49, 29.36], [1.67, 9.16, 29.36], [8.68, 3.62, 28.08], [4.0, 5.36, 28.08], [2.54, 2.15, 28.08], [0.8, 6.82, 28.08], [1.67, 9.16, 26.74], [1.67, 4.49, 26.74], [4.01, 3.63, 25.41], [8.67, 5.34, 25.41], [2.52, 6.83, 25.42], [0.81, 2.15, 25.41], [1.67, 4.49, 24.1], [1.67, 9.16, 24.1], [8.68, 3.57, 22.82], [4.01, 5.42, 22.82], [2.6, 2.15, 22.82], [0.74, 6.82, 22.82], [1.66, 9.16, 21.51], [1.68, 4.49, 21.55], [4.05, 3.99, 20.12], [8.65, 4.98, 20.14], [2.15, 6.86, 20.13], [1.18, 2.12, 20.14]], "relaxed_positions_A": [[1.56, 1.56, 6.86], [0.01, 0.0, 6.59], [0.0, 0.0, 8.78], [1.56, 1.56, 8.97], [1.56, 1.56, 11.14], [0.0, 0.0, 11.14], [0.3, 9.02, 13.2], [1.83, 1.25, 13.45], [1.8, 1.29, 15.69], [0.22, 9.05, 15.5], [0.16, -0.01, 17.7], [1.72, 1.3, 17.99], [1.56, 4.67, 6.86], [0.01, 3.12, 6.59], [0.0, 3.12, 8.78], [1.56, 4.67, 8.97], [1.56, 4.67, 11.14], [0.0, 3.11, 11.14], [0.27, 2.78, 13.2], [1.83, 4.37, 13.45], [1.8, 4.42, 15.65], [0.24, 2.83, 15.48], [0.17, 3.03, 17.65], [1.83, 4.39, 18.17], [1.56, 7.79, 6.86], [0.01, 6.23, 6.59], [0.0, 6.23, 8.78], [1.56, 7.79, 8.97], [1.56, 7.79, 11.14], [0.0, 6.23, 11.14], [0.29, 5.9, 13.2], [1.84, 7.47, 13.46], [1.75, 7.57, 15.68], [0.21, 5.96, 15.47], [0.45, 6.02, 17.64], [1.9, 7.47, 17.96], [4.68, 1.56, 6.86], [3.12, 0.0, 6.59], [3.12, 0.0, 8.78], [4.67, 1.56, 8.97], [4.67, 1.56, 11.14], [3.11, 0.0, 11.14], [3.39, 9.01, 13.2], [4.94, 1.25, 13.44], [4.92, 1.36, 15.67], [3.35, 9.13, 15.48], [3.44, 8.8, 17.68], [4.76, 1.18, 17.92], [4.68, 4.67, 6.86], [3.12, 3.12, 6.59], [3.12, 3.12, 8.78], [4.67, 4.67, 8.97], [4.67, 4.67, 11.14], [3.11, 3.11, 11.14], [3.39, 2.78, 13.2], [4.94, 4.36, 13.45], [4.95, 4.44, 15.68], [3.37, 2.88, 15.47], [3.17, 2.74, 17.65], [4.9, 4.3, 17.97], [4.68, 7.79, 6.86], [3.12, 6.23, 6.59], [3.12, 6.23, 8.78], [4.67, 7.79, 8.97], [4.67, 7.79, 11.14], [3.11, 6.23, 11.14], [3.43, 5.92, 13.2], [4.96, 7.49, 13.44], [4.85, 7.55, 15.67], [3.33, 5.99, 15.46], [3.46, 5.75, 17.63], [5.02, 7.34, 17.89], [7.79, 1.56, 6.86], [6.24, 0.0, 6.59], [6.23, 0.0, 8.78], [7.79, 1.56, 8.97], [7.79, 1.56, 11.14], [6.23, 0.0, 11.14], [6.52, 9.03, 13.21], [8.06, 1.24, 13.45], [8.04, 1.26, 15.69], [6.44, 9.08, 15.53], [6.49, 9.07, 17.73], [7.95, 1.45, 17.93], [7.79, 4.67, 6.86], [6.24, 3.12, 6.59], [6.23, 3.12, 8.78], [7.79, 4.67, 8.97], [7.79, 4.67, 11.14], [6.23, 3.11, 11.14], [6.52, 2.8, 13.2], [8.07, 4.37, 13.46], [8.01, 4.4, 15.7], [6.51, 2.86, 15.5], [6.21, 2.74, 17.69], [8.07, 4.48, 18.0], [7.79, 7.79, 6.86], [6.24, 6.23, 6.59], [6.23, 6.23, 8.78], [7.79, 7.79, 8.97], [7.79, 7.79, 11.14], [6.23, 6.23, 11.14], [6.52, 5.91, 13.21], [8.06, 7.49, 13.44], [7.97, 7.5, 15.68], [6.42, 5.97, 15.49], [6.75, 6.02, 17.69], [8.21, 7.59, 17.9], [6.47, 4.41, 31.85], [6.48, 9.08, 31.86], [8.81, 8.29, 30.75], [4.14, 0.53, 30.76], [7.27, 2.07, 30.76], [5.69, 6.74, 30.75], [6.48, 9.08, 29.41], [6.48, 4.41, 29.41], [4.14, 8.21, 28.12], [8.81, 0.61, 28.12], [7.35, 6.74, 28.12], [5.61, 2.07, 28.12], [6.48, 4.41, 26.79], [6.48, 9.08, 26.78], [8.82, 8.22, 25.46], [4.14, 0.59, 25.45], [7.34, 2.08, 25.46], [5.62, 6.74, 25.46], [6.48, 9.08, 24.14], [6.48, 4.41, 24.14], [4.13, 8.25, 22.8], [8.82, 0.56, 22.79], [7.3, 6.73, 22.8], [5.65, 2.08, 22.8], [6.48, 4.41, 21.48], [6.48, 9.08, 21.47], [8.58, 7.95, 20.08], [4.35, 0.83, 20.09], [7.59, 1.85, 20.1], [5.36, 6.97, 20.08], [1.8, 9.08, 31.85], [1.81, 4.41, 31.86], [4.14, 3.62, 30.75], [8.81, 5.2, 30.76], [2.6, 6.74, 30.76], [1.02, 2.07, 30.75], [1.81, 4.41, 29.41], [1.81, 9.08, 29.41], [8.82, 3.54, 28.12], [4.14, 5.28, 28.12], [2.68, 2.07, 28.12], [0.94, 6.74, 28.12], [1.81, 9.08, 26.79], [1.81, 4.41, 26.78], [4.15, 3.55, 25.46], [8.81, 5.26, 25.45], [2.66, 6.75, 25.46], [0.95, 2.07, 25.46], [1.81, 4.41, 24.14], [1.81, 9.08, 24.14], [8.81, 3.5, 22.85], [4.14, 5.32, 22.85], [2.72, 2.07, 22.84], [0.9, 6.74, 22.85], [1.81, 9.08, 21.47], [1.81, 4.41, 21.59], [4.16, 3.91, 20.15], [8.8, 4.9, 20.16], [2.3, 6.76, 20.15], [1.31, 2.07, 20.17]], "largest_force_eV_per_A": 0.079}, "run_times": ["structure search with the learned potential PET-MAD and D3 (168 atoms): 293 s on 16 vCPUs (AMD EPYC).", "r²SCAN+rVV10 relaxation of a slab in our DFT code, 10 runs (60 to 168 atoms): 44 to 1,790 s each on 16 vCPUs (AMD EPYC, Intel Xeon).", "r²SCAN+rVV10 single point of a slab in our DFT code, 7 runs (60 to 168 atoms): 59 to 476 s each on 16 vCPUs (AMD EPYC, Intel Xeon)."]}